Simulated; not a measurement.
{"formula": "BaLaPd8B2", "space_group": "P6/mmm", "property": "orbital make-up of the electronic states", "method": {"name": "r²SCAN, with Löwdin's projections of the states", "program": "our DFT code", "known_error": "In our tests on 61 crystals, our DFT code and VASP agreed within 0.05 eV on a centre and 1 point on a share nine times in ten, but another choice of orbitals often changes a share by 10 to 60% of itself, and typically moves a centre by 0.1 eV, or by 0.3 for an early metal's d and 0.7 for a metal's p."}, "notes": ["Our DFT code projects the states on free atoms' orbitals, made orthogonal by Löwdin's method, and our own script averages over energy, so counts and shares are approximate.", "A shell's centre is the mean energy of the middle 80% of its filled states, over all its element's atoms, and its marks are the means around their 10% and 90% points. Its count includes its share of the bonds, so a formally empty shell has one too.", "Energies are from the Fermi level, and states are counted down to −12 eV, or −17 for Ba 5p, La 5d and B 2p. A shell may have gaps between its marks, so its centre is a mean and needn't be a level. Weight in a distant band can pull a mark far out, and the centre too.", "Densities of states are of both spins, and are converged to about 5%, except beside narrow peaks and in dips. Those at the Fermi level are averaged over about 0.1 eV, so beside a steep edge they take in its tail.", "The rest of the states lies in shells that aren't named, such as most elements' outer s, or in no orbital, as between the atoms. Most metals' empty p shells aren't projected on, so their neighbours' counts and shares take in part of that weight.", "The empty d shell of Ba is projected on for the shares, and not for the counts.", "The d shells of Ba and La are wide enough to take in part of the neighbours' states, so their weight in the filled states and at the Fermi level can be too high.", "The f shell of La is empty in the free atom, so its count is mixed in from other states, and its weight in the filled states and at the Fermi level depends much on the projection.", "These states are calculated without spin–orbit coupling, which would split Ba 5p."], "structure": {"cell": {"a": 5.55, "c": 7.627}, "sites": [["Ba", "1a", 0, 0, 0], ["La", "1b", 0, 0, 0.5], ["Pd", "2c", "1/3", "2/3", 0], ["Pd", "6i", 0.5, 0, 0.3062], ["B", "2d", "1/3", "2/3", 0.5]], "relaxed_in": "r²SCAN", "starting_structure": "a calculated one, made by putting other elements into a structure from the Materials Project or the Crystallography Open Database and relaxing it with the learned potential PET-OMat"}, "values": {"filled_shells": {"Ba 5p": {"electrons_per_atom": 5.9, "centre_eV": -13.17, "lower_mark_eV": -13.3, "upper_mark_eV": -12.2}, "La 5d": {"electrons_per_atom": 1.9, "centre_eV": -3.76, "lower_mark_eV": -7.6, "upper_mark_eV": -1.1}, "La 4f": {"electrons_per_atom": 0.2, "centre_eV": -2.93, "lower_mark_eV": -5.4, "upper_mark_eV": -0.8}, "Pd 4d": {"electrons_per_atom": 9.3, "centre_eV": -3.22, "lower_mark_eV": -5.3, "upper_mark_eV": -1.3}, "B 2p": {"electrons_per_atom": 2.4, "centre_eV": -4.55, "lower_mark_eV": -6.3, "upper_mark_eV": -0.8}}, "states_at_the_fermi_level_per_eV_per_atom": 0.29, "mean_states_per_eV_per_atom_in_ranges_from_the_fermi_level": {"−1.5 to 0 eV": 0.7, "−0.3 to 0 eV": 0.23, "0 to 0.3 eV": 0.39, "0 to 1.5 eV": 0.43}, "shares_at_the_fermi_level_percent": {"Pd 4d": 40, "B 2p": 18, "La 5d": 8, "Ba 5d": 8, "La 4f": 1, "the rest": 24}, "states_at_the_fermi_level_per_eV_per_atom_of_its_element": {"Ba 5d": 0.3, "La 5d": 0.3, "La 4f": 0.036, "Pd 4d": 0.17, "B 2p": 0.32}}, "ground_state": {"method": "r²SCAN", "program": "our DFT code", "energy_above_hull_meV_per_atom": 4, "magnetic_order": "none"}, "notes_on_the_results": {"notes": ["Within 1.5 eV of the Fermi level the density of states, per eV and atom and averaged over about 0.1 eV, is highest (1.33) at −1.45 eV. Within 1.5 eV of the Fermi level it is lowest (0.22) at −0.20 eV."]}, "run_times": {"this_property": ["Our DFT code, r²SCAN single point with density of states, 2 runs (12 atoms, 320 k-points, 1,764-point k-mesh for the density of states): 17 to 22 s each on 16 vCPUs (AMD EPYC).", "Of these, the runs added for the analysis of the shells (methods run: r²SCAN) used 5.9 vCPU-minutes.", "Of these, the runs added for the analysis of the Fermi level (methods run: r²SCAN) used 4.5 vCPU-minutes.", "A calculation may also rest on runs that weren't added for it."]}}